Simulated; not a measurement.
{"formula": "Y2Te5O13", "space_group": "P-1", "property": "orbital make-up of the electronic states", "method": {"name": "r²SCAN+rVV10, with Löwdin's projections of the states", "program": "our DFT code", "known_error": "In our tests on 61 crystals, our DFT code and VASP agreed within 0.05 eV on a centre and 1 point on a share nine times in ten, but another choice of orbitals often changes a share by 10 to 60% of itself, and typically moves a centre by 0.1 eV, or by 0.3 for an early metal's d and 0.7 for a metal's p."}, "notes": ["Our DFT code projects the states on free atoms' orbitals, made orthogonal by Löwdin's method, and our own script averages over energy, so counts and shares are approximate.", "A shell's centre is the mean energy of the middle 80% of its filled states, over all its element's atoms, and its marks are the means around their 10% and 90% points. Its count includes its share of the bonds, so a formally empty shell has one too.", "What a shell has below the lowest energy that is counted, as in the 2s bands of N, O and F, is left out, so its count can be short.", "Energies are from the valence-band top, and states are counted down to −12 eV, or −17 for Te 5s. A shell may have gaps between its marks, so its centre is a mean and needn't be a level. Weight in a distant band can pull a mark far out, and the centre too.", "The shares of the highest filled and the lowest empty state are means over any states that are degenerate with them. Those within 0.3 eV can differ, since a flatter band nearby can outweigh that state.", "The rest of the states lies in shells that aren't named, such as most elements' outer s, or in no orbital, as between the atoms. Most metals' empty p shells aren't projected on, so their neighbours' counts and shares take in part of that weight.", "The d shell of Y is wide enough to take in part of the neighbours' states, so its weight in the filled states can be too high.", "These states are calculated without spin–orbit coupling, which would split Te 5p.", "The remaining notes are on the crystal's structure and ground state.", "The gap in r²SCAN+rVV10 is typically 20 to 30% too narrow, by our tests."], "structure": {"cell": {"a": 6.939, "b": 8.597, "c": 10.488, "alpha": 88.82, "beta": 86.72, "gamma": 74.97}, "sites": [["Y", "2i", 0.0028, 0.2632, 0.2627], ["Y", "2i", 0.4474, 0.4724, 0.3206], ["Te", "2i", 0.1233, 0.3472, 0.6072], ["Te", "2i", 0.1555, 0.8047, 0.1353], ["Te", "2i", 0.2743, 0.3941, 0.9818], ["Te", "2i", 0.2915, 0.8812, 0.4712], ["Te", "2i", 0.4333, 0.9041, 0.8035], ["O", "2i", 0.0464, 0.3495, 0.0628], ["O", "2i", 0.059, 0.0164, 0.1902], ["O", "2i", 0.0622, 0.2691, 0.7804], ["O", "2i", 0.0609, 0.8202, 0.5325], ["O", "2i", 0.1226, 0.4908, 0.3942], ["O", "2i", 0.2351, 0.4953, 0.6843], ["O", "2i", 0.3124, 0.7345, 0.7909], ["O", "2i", 0.3298, 0.7427, 0.2686], ["O", "2i", 0.3327, 0.222, 0.2778], ["O", "2i", 0.3351, 0.5136, 0.1148], ["O", "2i", 0.3417, 0.9836, 0.6249], ["O", "2i", 0.46, 0.1928, 0.0179], ["O", "2i", 0.4651, 0.674, 0.4966]], "relaxed_in": "r²SCAN+rVV10", "starting_structure": "a calculated one from the Materials Project"}, "values": {"filled_shells": {"Y 4d": {"electrons_per_atom": 1.1, "centre_eV": -3.27, "lower_mark_eV": -6.0, "upper_mark_eV": -1.3}, "Te 5s": {"electrons_per_atom": 1.4, "centre_eV": -8.02, "lower_mark_eV": -10.7, "upper_mark_eV": -0.8}, "Te 5p": {"electrons_per_atom": 1.9, "centre_eV": -4.24, "lower_mark_eV": -6.3, "upper_mark_eV": -1.1}, "O 2p": {"electrons_per_atom": 5.0, "centre_eV": -2.65, "lower_mark_eV": -5.9, "upper_mark_eV": -0.9}}, "shares_within_0.3_eV_of_the_valence_band_top_percent": {"O 2p": 63, "Te 5p": 18, "Te 5s": 14, "Y 4d": 2, "the rest": 3}, "shares_within_0.3_eV_of_the_conduction_band_bottom_percent": {"Te 5p": 62, "O 2p": 17, "Y 4d": 4, "Te 5s": 1, "the rest": 16}, "shares_of_the_highest_filled_state_percent": {"O 2p": 66, "Te 5p": 16, "Te 5s": 14, "Y 4d": 1, "the rest": 3}, "shares_of_the_lowest_empty_state_percent": {"Te 5p": 63, "O 2p": 15, "Y 4d": 4, "Te 5s": 1, "the rest": 17}}, "ground_state": {"method": "r²SCAN+rVV10", "program": "our DFT code", "energy_above_hull_meV_per_atom": 5, "magnetic_order": "none"}, "run_times": {"this_property": ["Our DFT code, r²SCAN+rVV10 single point with density of states (40 atoms, 36 k-points, 378-point k-mesh for the density of states): 3.0 min on 16 vCPUs (AMD EPYC)."]}}